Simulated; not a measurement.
{"formula": "Li3Bi2ScS6", "space_group": "C2/m", "property": "effective masses", "method": {"name": "r²SCAN without spin–orbit coupling or phonons, as the bare bands' conductivity masses, averaged over each edge's carriers at 300 K", "program": "The DFT code and BoltzTraP2 26.3.1", "known_error": "Without spin–orbit coupling, masses in compounds of Tl, Pb, Bi, Po or At can be far off, and in our tests on two lead chalcogenides were about four times the measured ones or more."}, "notes": ["A carrier's mass is the harmonic mean over directions.", "The distance to the next band is the least at one k-point, among the states within 0.1 eV of the edge.", "Spin–orbit coupling on its heavy atoms can change the masses markedly.", "Coordinates of k are in the reciprocal axes of the conventional cell.", "The remaining notes are on the crystal's structure and ground state.", "Without spin–orbit coupling, the gap in r²SCAN of a compound of Pb, Bi or Po can be far wider than the real one, as it is in PbTe and Bi₂Te₃.", "With spin–orbit coupling a gap in r²SCAN is usually too narrow, so it needn't be nearer the real one than the gap without."], "values": {"electron_mass_mₑ": 0.49, "electron_masses_by_direction_mₑ": {"at 2° from the normal to the ab plane": 3.3, "across that direction": 0.34}, "electron_density_of_states_mass_mₑ": 0.77, "effective_density_of_conduction_states_at_300_K_per_cm3": 1.7e+19, "conduction_bottom_at": "Γ", "distance_to_the_next_conduction_band_eV": 0.5, "hole_mass_mₑ": 0.41, "hole_masses_by_direction_mₑ": {"at 9° from a": 0.19, "at 9° from the normal to the ab plane": 0.89, "along b": 1.1}, "hole_density_of_states_mass_mₑ": 0.56, "effective_density_of_valence_states_at_300_K_per_cm3": 1.1e+19, "valence_top_at": "zone-boundary point k = (0, 1, 0)", "distance_to_the_next_valence_band_eV": 0.78}, "structure": {"cell": {"a": 6.746, "b": 11.701, "c": 6.603, "beta": 109.94}, "sites": [["Li", "2a", 0, 0, 0], ["Li", "4g", 0, 0.334, 0], ["Bi", "4h", 0, 0.1666, 0.5], ["Sc", "2d", 0, 0.5, 0.5], ["S", "4i", 0.2702, 0, 0.7489], ["S", "8j", 0.2409, 0.3437, 0.7528]], "relaxed_in": "r²SCAN", "starting_structure": "a calculated one from the Alexandria database"}, "ground_state": {"method": "r²SCAN", "program": "dft", "energy_above_hull_meV_per_atom": 15, "magnetic_order": "none"}, "run_times": {"this_property": ["r²SCAN single point with band energies, 5 runs (12 atoms, 36 k-points): from 7 s (bands at 76 k-points) to 13 s (bands at 303 k-points) on 16 vCPUs, summing to 46 s.", "BoltzTraP2, band interpolation and Boltzmann transport (12 atoms, 5 bands, 596 irreducible k-points): 8 s on 4 vCPUs (AMD EPYC).", "Together these used 13 vCPU-minutes."]}}